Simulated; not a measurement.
{"formula": "H5As3O10", "space_group": "P-1", "property": "one free layer's structure and bands, and the energy to peel it off the crystal", "method": {"name": "r²SCAN+rVV10, with HSE06 for the gap that is marked so", "program": "dft", "known_error": "In our tests its exfoliation energies lay within the wide scatter of measurements for three crystals and 35% under the one measurement for a fourth, the gaps of 11 monolayers were on average a fifth narrower than tunnelling spectra give on a substrate (which itself narrows them), and the ionisation energies of three dichalcogenides were within 0.15 eV of the usual values on a substrate, so that with the narrow gaps their affinities came out 0.4 to 0.6 eV too large, while wide-gap BN's ionisation energy was 1.5 eV too small. Those tests were all without HSE06."}, "notes": ["Energies are for each Å² that the layer has in the crystal.", "The layers touch through hydrogen atoms and may be held by hydrogen bonds, which hold none of the crystals in our tests.", "The layer's values leave out spin–orbit coupling.", "The shortest contact between the crystal's layers is H–O.", "The layer was relaxed with about 14 Å of vacuum between its images, keeping its symmetry, and wasn't tested for distortions or unstable vibrations. Its cell is converged to about 0.3% by its stress, with any steps made between relaxations in fixed cells.", "The space group and the ground state are the bulk crystal's, as are the sizes of the errors in the later notes, though their warnings about the method hold for the layer too.", "The remaining notes are on the crystal's structure and ground state.", "The gap in r²SCAN+rVV10 is typically 20 to 30% too narrow, by our tests."], "caution": "Some of these results are doubtful; see the notes after them.", "structure": {"free_layer": {"layer_group_in_its_standard_setting": "p-1", "cell": {"a": 4.625, "b": 7.191, "gamma": 106.73}, "columns": ["element", "x", "y", "height_Å"], "atoms": [["H", 0.3547, 0.6384, -2.914], ["H", 0.256, 0.2462, -1.39], ["H", 0.0, 0.0, 0.0], ["H", 0.744, 0.7538, 1.39], ["H", 0.6453, 0.3616, 2.914], ["As", 0.1159, 0.7522, -1.331], ["As", 0.5, 0.5, 0.0], ["As", 0.8841, 0.2478, 1.331], ["O", 0.2706, 0.7475, -2.885], ["O", 0.7692, 0.5877, -1.424], ["O", 0.2363, 0.3756, -1.213], ["O", 0.0892, 0.9753, -1.099], ["O", 0.3581, 0.7129, -0.156], ["O", 0.6419, 0.2871, 0.156], ["O", 0.9108, 0.0247, 1.099], ["O", 0.7637, 0.6244, 1.213], ["O", 0.2308, 0.4123, 1.424], ["O", 0.7294, 0.2525, 2.885]], "relaxed_in": "r²SCAN+rVV10"}, "bulk_crystal": {"cell": {"a": 4.666, "b": 5.645, "c": 7.128, "alpha": 100.49, "beta": 98.03, "gamma": 100.67}, "sites": [["H", "1a", 0, 0, 0], ["H", "2i", 0.2205, 0.6654, 0.8937], ["H", "2i", 0.439, 0.3009, 0.3293], ["As", "1f", 0.5, 0, 0.5], ["As", "2i", 0.1079, 0.2591, 0.7727], ["O", "2i", 0.0004, 0.794, 0.021], ["O", "2i", 0.1817, 0.735, 0.3979], ["O", "2i", 0.3228, 0.5515, 0.8169], ["O", "2i", 0.3341, 0.0633, 0.7229], ["O", "2i", 0.3096, 0.1986, 0.3945]], "relaxed_in": "r²SCAN+rVV10", "starting_structure": "a calculated one from the Materials Project"}}, "values": {"exfoliation_energy_meV_per_Å2": 35.0, "exfoliation_energy_meV_per_atom": 64, "exfoliation_energy_without_relaxing_the_layer_meV_per_Å2": 56.4, "layer_band_gap_eV": 4.51, "layer_gap_is_direct": true, "layer_valence_top_at": "Γ", "layer_conduction_bottom_at": "Γ", "layer_band_gap_hse06_eV": 5.8, "layer_ionisation_energy_eV": 8.03, "layer_electron_affinity_eV": 3.52, "layer_magnetic_order": "none", "layer_thickness_between_outermost_nuclei_Å": 5.83, "layer_strain_when_freed_percent": {"least": -9.1, "greatest": 6.4}, "layer_spacing_in_the_crystal_Å": 5.42, "shortest_contact_between_layers_Å": 1.64}, "ground_state": {"method": "r²SCAN+rVV10", "program": "dft", "energy_above_hull_meV_per_atom": 0, "magnetic_order": "none"}, "notes_on_the_results": {"notes": ["The layer changes its shape when it's freed, with atoms moving by up to 2.1 Å.", "The crystal's layers may have a better stacking, from which peeling would take more, but the search for it didn't settle.", "Where the edges lie is less sure than the gap, since other valleys may come close.", "In HSE06, by the DFT code, at the same positions and without spin–orbit coupling, the layer's gap is 5.80 eV, direct or nearly so. The crystal's gap in HSE06 is 5.54 eV."]}, "run_times": {"this_property": ["r²SCAN+rVV10 single point, 16 runs (18 atoms): from 6 s to 10 s (both of those: 100 k-points) on 16 vCPUs (AMD EPYC), summing to 2.0 min.", "r²SCAN+rVV10 relaxation in a fixed cell, 10 runs (18 atoms, 20 k-points, cell with vacuum): from 9 s (7 steps) to 23 s (16 steps) on 16 vCPUs (AMD EPYC), summing to 2.2 min.", "r²SCAN+rVV10 single point with band energies, 2 runs (18 atoms, 20 k-points, cell with vacuum): 8 s (bands at 14 k-points) and 21 s (bands at 77 k-points) on 16 vCPUs (AMD EPYC).", "HSE06 single point with band energies (18 atoms, 12 k-points, bands at 1 k-point, cell with vacuum): 17 s on 32 vCPUs (AMD EPYC).", "HSE06 single point with band energies (18 atoms, 30 k-points, bands at 2 k-points): 14 s on 16 vCPUs (AMD EPYC).", "Together these used 89 vCPU-minutes."]}}